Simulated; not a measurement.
{"formula": "IrTe6Br3", "space_group": "R-3c", "property": "spin–orbit splittings at the band edges", "method": {"name": "r²SCAN with spin–orbit coupling", "program": "dft", "known_error": "In our tests on 11 semiconductors with no atom heavier than tellurium, r²SCAN's split-off energies were typically 5% under the measured ones (in Carrier and Wei, arXiv:cond-mat/0403409), while its gaps are usually too narrow, and its spin splittings have had only one test against measurement (Sakano et al., arXiv:1205.3005)."}, "notes": ["The bands, and so the gap, were made self-consistent with spin–orbit coupling, with no atom moved.", "The crystal has an inversion, which with time reversal keeps every level twofold, so no band's spins are split.", "Coordinates of k are in the reciprocal axes of the conventional cell.", "The remaining notes are on the crystal's structure and ground state.", "In our tests on compounds of Rh, Ir, Pd, Pt or Au with oxygen or a halogen, the gap in r²SCAN+rVV10 was typically 30 to 50% narrower than HSE06's, which may itself be too wide.", "With spin–orbit coupling a gap in r²SCAN+rVV10 is usually too narrow, so it needn't be nearer the real one than the gap without."], "caution": "The crystal's structure or ground state is in some doubt; see the notes after the results.", "values": {"r²SCAN_gap_without_the_coupling_eV": 1.3, "r²SCAN_gap_with_the_coupling_eV": 0.98, "valence_top_at": "Γ", "conduction_bottom_at": "zone-boundary point k = (0.5, 0.5, 0)", "valence_spin_splitting_meV": 0, "valence_spin_splitting_coefficient_α_eV_Å": 0, "conduction_spin_splitting_meV": 0, "conduction_spin_splitting_coefficient_α_eV_Å": 0}, "structure": {"cell": {"a": 14.773, "c": 9.832}, "sites": [["Ir", "6a", 0, 0, 0.25], ["Te", "36f", 0.0746, 0.1715, 0.0951], ["Br", "18e", 0.7296, 0, 0.25]], "relaxed_in": "r²SCAN+rVV10", "starting_structure": "a calculated one from the Materials Project"}, "ground_state": {"method": "r²SCAN+rVV10", "program": "dft", "energy_above_hull_meV_per_atom": 0, "magnetic_order": "none"}, "notes_on_the_results": {"notes": ["Without the coupling, the valence edge at Γ has three levels within 187 meV. With it, the second pair of levels there lies 115 meV lower than the first, and the third 804 meV lower. The closest fit to one threefold level has a split-off energy of 730 meV. That doesn't count as a value, since without the coupling another level lies 495 meV lower, and the coupling here may be strong enough to mingle the two.", "Without the coupling, the conduction edge isn't a threefold level that lies clear of the other bands, so it gets no split-off energy.", "The remaining notes are on the crystal's structure and ground state.", "The ground state's band edges weren't searched for again with spin–orbit coupling, so its gap with that may be too wide."]}, "run_times": {"this_property": ["r²SCAN single point, 2 runs (20 atoms): 15 s (3×3×3 k-mesh) and 26 s (4×4×4 k-mesh) on 4 vCPUs (AMD EPYC).", "r²SCAN single point with band energies, 2 runs (20 atoms, 3×3×3 k-mesh): 13 s (bands at 21 k-points) and 18 s (bands at 37 k-points) on 16 vCPUs (AMD EPYC).", "r²SCAN+SOC single point with band energies (20 atoms, 3×3×3 k-mesh, with a search for the band edges over many further k-points): 18 s on 16 vCPUs (AMD EPYC).", "Together these used 16 vCPU-minutes."]}}